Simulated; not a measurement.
{"material": "YC₂ on c-BN(110)", "family": "contacts to nitride semiconductors", "design": {"semiconductor": "c-BN", "face": "(110)", "contact": "YC2"}, "name": "YC₂ on c-BN(110)", "semiconductor": "c-BN", "semiconductor_face": "(110)", "contact": "YC2", "contact_structure": "relaxed from COD 1532420", "contact_space_group": "I4/mmm", "spin": "none, so any magnetic order is left out", "terminating_element": null, "segregated_element": null, "method": "Periodic cells of alternating semiconductor and contact, each with two interfaces and its own orientation of the contact, which takes the strain. The learned potential PET-MAD chose each cell's endings and arrangement. Our DFT code then relaxed all but the semiconductor's middle in r²SCAN (PAW, 480 eV). A barrier joins r²SCAN's Fermi level to the bulk's HSE06 band edges through the electrostatic potential in that middle, with spin–orbit coupling in the valence edge. It and the interface energy are means of the cell's two interfaces. The interface energy is against the bulk semiconductor and the strained contact, whose strain energy is the learned potential's, at the chemical potentials given, which are in the middle of any range that is left free, and against the pure element for any added atoms. That with no reservoir has each cell at the potentials that favour it least, of those that the two crystals allow. A relaxation has settled once its forces are under 0.12 eV/Å and the next step promises under 0.03 eV, or once they are under 0.35 eV/Å and two steps have gained under 0.03 eV.", "check_against_measurements": {"summary": "This method failed its comparison with measurements on such contacts. Against published electron barriers of 13 contacts on GaN and AlN, it was 1.16 eV off (root mean square), though studies of n-type and p-type layers differ by more than that among themselves. Within one study, the difference between two contacts was 1.00 eV off, which is worse than the 0.42 eV of predicting none. AlGaN₂, BN, most compounds and interface energies are unchecked. That comparison came before the search was made to favour stoichiometric faces, and a rerun of most of its cases was still worse than predicting none. The calculated gaps of GaN and AlN are 3.15 and 5.61 eV, against a measured 3.43 (Liu et al., MRS Proceedings) and 6.02 (Physical Review B 82, 075208, 2010). So these values are this method's, and aren't known to be a real contact's.", "properties": {}}, "notes": ["every interface is clean and at 0 K; the search lets the outer 3 to 4 Å of each crystal mix, which for a reactive metal can take up most or all of the contact, as that may be only 11 Å thick", "the search is short and can miss the lowest arrangement, and the barriers have no image lowering or band bending", "the k-mesh is shifted to leave out the zone's centre, so states at a band's very edge aren't sampled; a negative barrier means that the Fermi level lies in the band, and its size is rough", "VASP supplied the band edges' small steps from the k-mesh to the true extrema, and the spin–orbit shift", "in choosing the cells, any more or less N than a stoichiometric face has was priced at whichever end of the semiconductor's range of chemical potentials favours it least"], "electron_barrier_eV": 2.54, "hole_barrier_eV": 3.25, "hse06_band_gap_eV": 5.78, "interface_energy_J_per_m2": 2.41, "interface_energy_with_no_reservoir_J_per_m2": 2.73, "values_are": "means over the cells", "cells_without_a_result": 0, "barrier_standard_error_eV": 0.35, "barrier_standard_error_is": "from these cells' scatter", "chemical_potentials_against_the_elements_eV": {"B": -1.32, "N": -1.32, "Y": -0.67, "C": -0.34}, "cells": [{"contact_face": "(001)", "contact_strains_percent": [4.2, -1.7], "area_angstrom2": 55.4, "formula": "C40B90N90Y20", "electron_barrier_eV": 3.24, "hole_barrier_eV": 2.55, "interface_energy_J_per_m2": 2.36, "k_mesh": [4, 4, 1], "largest_force_eV_per_angstrom": 0.299, "relaxation_settled": true, "thickest_mixed_layer_angstrom": 0.0, "contact_atoms": 60, "contact_atoms_over_3.6_angstrom_from_the_semiconductors": 36, "structure_from_the_learned_potential": {"lattice_angstrom": [[0.0, 7.227, 0.0], [-7.665, 0.0, 0.0], [-0.021, -3.564, 34.682]], "species": ["C", "C", "C", "C", "C", "C", "C", "C", "Y", "Y", "Y", "Y", "C", "C", "C", "C", "B", "B", "B", "B", "N", "N", "N", "N", "N", "N", "B", "B", "B", "B", "N", "N", "N", "N", "B", "B", "B", "B", "N", "N", "B", "B", "B", "N", "B", "N", "N", "N", "N", "N", "B", "B", "B", "B", "N", "N", "N", "N", "B", "B", "B", "B", "N", "N", "B", "B", "B", "B", "N", "N", "N", "B", "N", "N", "N", "B", "N", "N", "N", "N", "N", "N", "B", "B", "B", "B", "B", "B", "N", "N", "N", "N", "N", "N", "B", "B", "B", "B", "B", "B", "N", "N", "N", "N", "N", "N", "B", "B", "B", "B", "B", "B", "N", "N", "N", "N", "N", "N", "B", "B", "B", "B", "B", "B", "N", "N", "N", "N", "N", "N", "B", "B", "B", "B", "B", "B", "N", "N", "N", "N", "N", "N", "B", "B", "B", "B", "B", "B", "N", "N", "B", "B", "N", "B", "B", "N", "N", "N", "B", "B", "B", "B", "N", "N", "N", "N", "N", "N", "B", "B", "B", "B", "N", "N", "B", "B", "B", "B", "N", "N", "N", "N", "B", "B", "B", "B", "N", "N", "N", "N", "N", "N", "B", "B", "B", "B", "C", "C", "C", "C", "Y", "Y", "Y", "Y", "C", "C", "C", "C", "C", "C", "C", "C", "Y", "Y", "Y", "Y", "C", "C", "C", "C", "C", "C", "C", "C", "Y", "Y", "Y", "Y", "C", "C", "C", "C", "C", "C", "C", "C", "Y", "Y", "Y", "Y"], "cartesian_positions_angstrom": [[-7.655, 2.941, -14.296], [-7.655, 6.554, -14.298], [-3.822, 2.95, -14.195], [-3.822, 6.564, -14.195], [-1.927, 4.762, -12.312], [-5.724, 1.147, -12.31], [-1.927, 1.15, -12.309], [-5.724, 4.761, -12.309], [-7.659, 2.961, -11.962], [-7.659, 6.574, -11.964], [-3.824, 3.019, -11.748], [-3.823, 6.632, -11.748], [-1.598, 1.165, -11.079], [-1.598, 4.78, -11.077], [-6.062, 4.777, -11.08], [-6.061, 1.163, -11.079], [-1.314, 1.843, -9.588], [-1.312, 5.454, -9.586], [-6.351, 1.839, -9.592], [-6.35, 5.454, -9.593], [0.002, 2.666, -9.582], [0.001, 6.276, -9.587], [-2.601, 6.318, -9.528], [-2.604, 2.708, -9.528], [-5.059, 6.31, -9.53], [-5.062, 2.697, -9.533], [-3.831, 2.007, -9.236], [-3.829, 5.617, -9.237], [0.002, 3.591, -8.349], [0.003, 7.198, -8.352], [-1.282, 0.88, -8.333], [-6.377, 4.495, -8.337], [-1.284, 4.496, -8.33], [-6.378, 0.88, -8.337], [-2.547, 0.018, -8.277], [-5.116, 3.628, -8.285], [-2.546, 3.63, -8.274], [-5.116, 0.015, -8.283], [-3.834, 0.894, -8.269], [-3.834, 4.507, -8.266], [-1.27, 5.414, -7.025], [-6.401, 5.411, -7.033], [-6.394, 1.799, -7.034], [-0.002, 6.32, -7.031], [-1.267, 1.801, -7.03], [0.003, 2.705, -7.035], [-5.119, 6.324, -7.013], [-2.556, 6.325, -7.008], [-5.113, 2.714, -7.014], [-2.554, 2.71, -7.005], [-3.834, 1.822, -6.962], [-3.836, 5.436, -6.958], [-0.0, -0.003, -5.752], [0.001, 3.604, -5.752], [-1.278, 4.507, -5.748], [-6.391, 0.903, -5.753], [-6.393, 4.516, -5.752], [-1.28, 0.9, -5.75], [-5.12, 3.614, -5.735], [-5.12, 0.001, -5.736], [-2.554, 0.004, -5.734], [-2.552, 3.61, -5.728], [-3.839, 0.906, -5.729], [-3.835, 4.516, -5.727], [-1.279, 5.42, -4.47], [-1.281, 1.805, -4.468], [-6.387, 1.806, -4.469], [-6.388, 5.418, -4.468], [-5.112, 2.71, -4.467], [-0.001, 6.318, -4.474], [-0.003, 2.701, -4.471], [-3.838, 1.806, -4.454], [-2.561, 2.704, -4.463], [-2.559, 6.323, -4.469], [-5.112, 6.323, -4.468], [-3.835, 5.421, -4.453], [-1.278, 4.517, -3.194], [-1.278, 0.903, -3.194], [-6.387, 4.517, -3.194], [-6.387, 0.903, -3.194], [-3.832, 4.517, -3.194], [-3.832, 0.903, -3.194], [0.0, 0.0, -3.194], [0.0, 3.613, -3.194], [-5.11, 0.0, -3.194], [-5.11, 3.613, -3.194], [-2.555, 0.0, -3.194], [-2.555, 3.613, -3.194], [0.0, 6.323, -1.916], [0.0, 2.71, -1.916], [-5.11, 6.323, -1.916], [-5.11, 2.71, -1.916], [-2.555, 6.323, -1.916], [-2.555, 2.71, -1.916], [-6.387, 1.807, -1.916], [-6.387, 5.42, -1.916], [-3.832, 1.807, -1.916], [-3.832, 5.42, -1.916], [-1.278, 1.807, -1.916], [-1.278, 5.42, -1.916], [-6.387, 0.903, -0.639], [-6.387, 4.517, -0.639], [-3.832, 0.903, -0.639], [-3.832, 4.517, -0.639], [-1.278, 0.903, -0.639], [-1.278, 4.517, -0.639], [-5.11, 3.613, -0.639], [-5.11, 7.227, -0.639], [-2.555, 3.613, -0.639], [-2.555, 7.227, -0.639], [0.0, 3.613, -0.639], [0.0, 7.227, -0.639], [-5.11, 2.71, 0.639], [-5.11, 6.323, 0.639], [-2.555, 2.71, 0.639], [-2.555, 6.323, 0.639], [-7.665, 2.71, 0.639], [-7.665, 6.323, 0.639], [-3.832, 5.42, 0.639], [-3.832, 1.807, 0.639], [-1.278, 5.42, 0.639], [-1.278, 1.807, 0.639], [-6.387, 5.42, 0.639], [-6.387, 1.807, 0.639], [-3.832, 4.517, 1.916], [-3.832, 0.903, 1.916], [-1.278, 4.517, 1.916], [-1.278, 0.903, 1.916], [-6.387, 4.517, 1.916], [-6.387, 0.903, 1.916], [-2.555, 0.0, 1.916], [-2.555, 3.613, 1.916], [0.0, 0.0, 1.916], [0.0, 3.613, 1.916], [-5.11, 0.0, 1.916], [-5.11, 3.613, 1.916], [-2.555, 6.323, 3.194], [-2.555, 2.71, 3.194], [0.0, 6.323, 3.194], [0.0, 2.71, 3.194], [-5.11, 6.323, 3.194], [-5.11, 2.71, 3.194], [-1.278, 1.807, 3.194], [-1.278, 5.42, 3.194], [-6.387, 1.807, 3.194], [-6.387, 5.42, 3.194], [-3.832, 1.807, 3.194], [-3.832, 5.42, 3.194], [-3.834, 4.514, 4.461], [-3.833, 0.901, 4.463], [-2.545, 0.002, 4.459], [-2.552, 3.609, 4.462], [-1.272, 0.9, 4.479], [-5.116, -0.002, 4.462], [-5.116, 3.612, 4.459], [-1.279, 4.504, 4.473], [-6.391, 4.506, 4.474], [-6.393, 0.89, 4.47], [-7.667, -0.013, 4.478], [0.0, 3.602, 4.478], [-3.834, 5.426, 5.697], [-3.839, 1.815, 5.7], [-2.554, 6.319, 5.728], [-2.552, 2.697, 5.729], [-5.117, 6.315, 5.732], [-5.122, 2.704, 5.727], [-0.004, 6.306, 5.754], [0.007, 2.692, 5.753], [-1.265, 1.795, 5.76], [-6.394, 1.784, 5.752], [-6.398, 5.404, 5.753], [-1.273, 5.404, 5.752], [-3.828, 0.878, 7.0], [-3.832, 4.49, 6.999], [-2.536, 0.008, 7.007], [-5.121, 0.01, 7.005], [-5.122, 3.62, 7.002], [-2.542, 3.616, 7.002], [-1.275, 0.875, 7.055], [-6.386, 0.872, 7.053], [-6.384, 4.486, 7.051], [-1.282, 4.484, 7.048], [0.002, 7.187, 7.077], [0.001, 3.575, 7.075], [-3.831, 5.603, 7.964], [-3.834, 1.995, 7.96], [-5.066, 2.685, 8.251], [-5.063, 6.296, 8.249], [-2.602, 2.683, 8.25], [-2.6, 6.298, 8.253], [0.001, 2.656, 8.31], [-7.668, 6.271, 8.312], [-6.356, 1.827, 8.31], [-1.306, 1.83, 8.311], [-6.359, 5.444, 8.308], [-1.308, 5.439, 8.307], [-6.067, 1.158, 9.799], [-1.601, 4.772, 9.796], [-1.6, 1.158, 9.797], [-6.067, 4.772, 9.797], [-3.829, 3.006, 10.473], [-3.829, 6.619, 10.473], [-7.662, 2.959, 10.684], [-7.662, 6.572, 10.685], [-5.721, 1.152, 11.028], [-1.939, 4.765, 11.028], [-5.721, 4.765, 11.027], [-1.939, 1.152, 11.028], [-3.832, 2.962, 12.923], [-3.832, 6.576, 12.923], [-7.665, 2.954, 13.016], [-7.666, 6.568, 13.016], [-5.754, 4.757, 13.623], [-1.91, 4.757, 13.623], [-5.754, 1.144, 13.623], [-1.91, 1.144, 13.623], [-3.833, 6.568, 14.214], [-7.666, 6.565, 14.314], [-3.833, 2.954, 14.213], [-7.666, 2.952, 14.313], [-5.736, 4.76, 16.059], [-1.936, 4.759, 16.058], [-5.736, 1.146, 16.059], [-1.936, 1.146, 16.058], [-7.668, 2.953, 16.697], [-3.836, 2.955, 16.701], [-7.668, 6.566, 16.698], [-3.836, 6.568, 16.701], [-5.737, 4.769, 17.344], [-1.939, 4.768, 17.345], [-5.737, 1.156, 17.345], [-1.939, 1.155, 17.344], [-7.674, 2.97, 19.086], [-3.84, 2.972, 19.196], [-7.674, 6.583, 19.086], [-3.84, 6.585, 19.196], [-1.922, 1.171, 19.776], [-5.761, 1.172, 19.777], [-1.922, 4.784, 19.777], [-5.761, 4.785, 19.776]]}, "structure_relaxed_in_r2scan": {"lattice_angstrom": [[0.0, 7.227, 0.0], [-7.665, 0.0, 0.0], [-0.012, -3.517, 34.622]], "species": ["C", "C", "C", "C", "C", "C", "C", "C", "Y", "Y", "Y", "Y", "C", "C", "C", "C", "B", "B", "B", "B", "N", "N", "N", "N", "N", "N", "B", "B", "B", "B", "N", "N", "N", "N", "B", "B", "B", "B", "N", "N", "B", "B", "B", "N", "B", "N", "N", "N", "N", "N", "B", "B", "B", "B", "N", "N", "N", "N", "B", "B", "B", "B", "N", "N", "B", "B", "B", "B", "N", "N", "N", "B", "N", "N", "N", "B", "N", "N", "N", "N", "N", "N", "B", "B", "B", "B", "B", "B", "N", "N", "N", "N", "N", "N", "B", "B", "B", "B", "B", "B", "N", "N", "N", "N", "N", "N", "B", "B", "B", "B", "B", "B", "N", "N", "N", "N", "N", "N", "B", "B", "B", "B", "B", "B", "N", "N", "N", "N", "N", "N", "B", "B", "B", "B", "B", "B", "N", "N", "N", "N", "N", "N", "B", "B", "B", "B", "B", "B", "N", "N", "B", "B", "N", "B", "B", "N", "N", "N", "B", "B", "B", "B", "N", "N", "N", "N", "N", "N", "B", "B", "B", "B", "N", "N", "B", "B", "B", "B", "N", "N", "N", "N", "B", "B", "B", "B", "N", "N", "N", "N", "N", "N", "B", "B", "B", "B", "C", "C", "C", "C", "Y", "Y", "Y", "Y", "C", "C", "C", "C", "C", "C", "C", "C", "Y", "Y", "Y", "Y", "C", "C", "C", "C", "C", "C", "C", "C", "Y", "Y", "Y", "Y", "C", "C", "C", "C", "C", "C", "C", "C", "Y", "Y", "Y", "Y"], "cartesian_positions_angstrom": [[-7.657, 2.86, -14.287], [-7.657, 6.473, -14.287], [-3.825, 2.878, -14.212], [-3.825, 6.492, -14.212], [-1.965, 4.702, -12.264], [-5.686, 1.089, -12.263], [-1.963, 1.088, -12.262], [-5.686, 4.702, -12.263], [-7.658, 2.995, -11.981], [-7.658, 6.608, -11.981], [-3.828, 3.012, -11.759], [-3.828, 6.626, -11.759], [-1.526, 1.189, -11.066], [-1.525, 4.802, -11.066], [-6.132, 4.802, -11.068], [-6.132, 1.188, -11.066], [-1.3, 1.859, -9.59], [-1.3, 5.468, -9.59], [-6.359, 1.857, -9.59], [-6.359, 5.469, -9.592], [0.004, 2.684, -9.584], [0.003, 6.293, -9.584], [-2.608, 6.305, -9.55], [-2.609, 2.698, -9.548], [-5.052, 6.306, -9.55], [-5.05, 2.694, -9.548], [-3.828, 1.991, -9.24], [-3.83, 5.604, -9.24], [0.001, 3.609, -8.367], [0.003, 7.222, -8.37], [-1.283, 0.893, -8.336], [-6.379, 4.508, -8.336], [-1.282, 4.508, -8.332], [-6.376, 0.893, -8.335], [-2.545, 0.016, -8.303], [-5.117, 3.632, -8.303], [-2.544, 3.631, -8.299], [-5.115, 0.016, -8.302], [-3.83, 0.895, -8.267], [-3.83, 4.508, -8.267], [-1.267, 5.424, -7.041], [-6.398, 5.422, -7.042], [-6.395, 1.809, -7.042], [0.002, 6.331, -7.039], [-1.264, 1.81, -7.043], [0.004, 2.718, -7.035], [-5.115, 6.331, -7.006], [-2.55, 6.332, -7.006], [-5.113, 2.719, -7.008], [-2.548, 2.716, -7.004], [-3.832, 1.828, -6.971], [-3.832, 5.441, -6.97], [0.002, 0.012, -5.761], [0.003, 3.624, -5.757], [-1.278, 4.524, -5.757], [-6.383, 0.913, -5.756], [-6.383, 4.525, -5.756], [-1.276, 0.914, -5.756], [-5.117, 3.621, -5.739], [-5.117, 0.008, -5.738], [-2.544, 0.011, -5.738], [-2.545, 3.621, -5.736], [-3.831, 0.91, -5.731], [-3.831, 4.524, -5.728], [-1.272, 5.422, -4.471], [-1.272, 1.81, -4.47], [-6.389, 1.81, -4.47], [-6.39, 5.422, -4.47], [-5.109, 2.713, -4.469], [0.002, 6.329, -4.481], [0.002, 2.713, -4.478], [-3.831, 1.812, -4.458], [-2.553, 2.712, -4.466], [-2.55, 6.328, -4.469], [-5.112, 6.328, -4.469], [-3.831, 5.43, -4.456], [-1.278, 4.517, -3.194], [-1.278, 0.903, -3.194], [-6.387, 4.517, -3.194], [-6.387, 0.903, -3.194], [-3.832, 4.517, -3.194], [-3.832, 0.903, -3.194], [0.0, 0.0, -3.194], [0.0, 3.613, -3.194], [-5.11, 0.0, -3.194], [-5.11, 3.613, -3.194], [-2.555, 0.0, -3.194], [-2.555, 3.613, -3.194], [0.0, 6.323, -1.916], [0.0, 2.71, -1.916], [-5.11, 6.323, -1.916], [-5.11, 2.71, -1.916], [-2.555, 6.323, -1.916], [-2.555, 2.71, -1.916], [-6.387, 1.807, -1.916], [-6.387, 5.42, -1.916], [-3.832, 1.807, -1.916], [-3.832, 5.42, -1.916], [-1.278, 1.807, -1.916], [-1.278, 5.42, -1.916], [-6.387, 0.903, -0.639], [-6.387, 4.517, -0.639], [-3.832, 0.903, -0.639], [-3.832, 4.517, -0.639], [-1.278, 0.903, -0.639], [-1.278, 4.517, -0.639], [-5.11, 3.613, -0.639], [-5.11, 7.227, -0.639], [-2.555, 3.613, -0.639], [-2.555, 7.227, -0.639], [0.0, 3.613, -0.639], [0.0, 7.227, -0.639], [-5.11, 2.71, 0.639], [-5.11, 6.323, 0.639], [-2.555, 2.71, 0.639], [-2.555, 6.323, 0.639], [-7.665, 2.71, 0.639], [-7.665, 6.323, 0.639], [-3.832, 5.42, 0.639], [-3.832, 1.807, 0.639], [-1.278, 5.42, 0.639], [-1.278, 1.807, 0.639], [-6.387, 5.42, 0.639], [-6.387, 1.807, 0.639], [-3.832, 4.517, 1.916], [-3.832, 0.903, 1.916], [-1.278, 4.517, 1.916], [-1.278, 0.903, 1.916], [-6.387, 4.517, 1.916], [-6.387, 0.903, 1.916], [-2.555, 0.0, 1.916], [-2.555, 3.613, 1.916], [0.0, 0.0, 1.916], [0.0, 3.613, 1.916], [-5.11, 0.0, 1.916], [-5.11, 3.613, 1.916], [-2.555, 6.323, 3.194], [-2.555, 2.71, 3.194], [0.0, 6.323, 3.194], [0.0, 2.71, 3.194], [-5.11, 6.323, 3.194], [-5.11, 2.71, 3.194], [-1.278, 1.807, 3.194], [-1.278, 5.42, 3.194], [-6.387, 1.807, 3.194], [-6.387, 5.42, 3.194], [-3.832, 1.807, 3.194], [-3.832, 5.42, 3.194], [-3.836, 4.517, 4.459], [-3.834, 0.898, 4.456], [-2.541, 0.005, 4.464], [-2.545, 3.622, 4.46], [-1.27, 0.903, 4.474], [-5.126, 0.006, 4.462], [-5.123, 3.616, 4.464], [-1.274, 4.52, 4.478], [-6.392, 4.516, 4.474], [-6.393, 0.909, 4.479], [-7.663, -0.004, 4.482], [-0.002, 3.61, 4.483], [-3.835, 5.441, 5.695], [-3.826, 1.823, 5.691], [-2.549, 6.327, 5.731], [-2.55, 2.722, 5.73], [-5.118, 6.331, 5.732], [-5.109, 2.713, 5.733], [0.003, 6.326, 5.766], [-0.006, 2.709, 5.765], [-1.273, 1.802, 5.759], [-6.398, 1.81, 5.763], [-6.399, 5.416, 5.76], [-1.264, 5.418, 5.765], [-3.827, 0.897, 6.991], [-3.836, 4.512, 6.991], [-2.54, 0.019, 7.023], [-5.116, 0.022, 7.023], [-5.12, 3.631, 7.026], [-2.549, 3.636, 7.026], [-1.281, 0.898, 7.06], [-6.38, 0.895, 7.058], [-6.378, 4.512, 7.062], [-1.282, 4.506, 7.062], [0.001, 7.224, 7.091], [0.004, 3.612, 7.088], [-3.832, 5.606, 7.968], [-3.829, 1.993, 7.967], [-5.051, 2.696, 8.274], [-5.051, 6.314, 8.272], [-2.609, 2.699, 8.274], [-2.611, 6.312, 8.272], [0.001, 2.692, 8.31], [-7.662, 6.303, 8.312], [-6.363, 1.862, 8.311], [-1.299, 1.862, 8.313], [-6.359, 5.477, 8.314], [-1.3, 5.477, 8.312], [-6.134, 1.202, 9.791], [-1.526, 4.815, 9.79], [-1.526, 1.202, 9.792], [-6.134, 4.815, 9.793], [-3.83, 3.028, 10.487], [-3.83, 6.641, 10.487], [-7.661, 3.008, 10.708], [-7.661, 6.622, 10.709], [-5.69, 1.109, 10.988], [-1.968, 4.722, 10.988], [-5.69, 4.722, 10.988], [-1.968, 1.109, 10.989], [-3.83, 2.916, 12.941], [-3.83, 6.529, 12.941], [-7.662, 2.9, 13.015], [-7.662, 6.514, 13.016], [-5.754, 4.698, 13.569], [-1.905, 4.697, 13.569], [-5.754, 1.084, 13.569], [-1.906, 1.083, 13.57], [-3.831, 6.516, 14.23], [-7.663, 6.522, 14.317], [-3.831, 2.903, 14.23], [-7.663, 2.909, 14.316], [-5.732, 4.723, 16.031], [-1.932, 4.723, 16.03], [-5.732, 1.11, 16.03], [-1.932, 1.11, 16.03], [-7.665, 2.915, 16.675], [-3.833, 2.926, 16.675], [-7.665, 6.528, 16.676], [-3.832, 6.54, 16.675], [-5.733, 4.734, 17.321], [-1.935, 4.734, 17.321], [-5.732, 1.12, 17.32], [-1.935, 1.12, 17.32], [-7.668, 2.946, 19.033], [-3.835, 2.942, 19.12], [-7.668, 6.559, 19.034], [-3.835, 6.555, 19.12], [-1.912, 1.133, 19.78], [-5.76, 1.134, 19.781], [-1.912, 4.746, 19.781], [-5.76, 4.747, 19.781]]}}, {"contact_face": "(101)", "contact_strains_percent": [4.2, 0.4], "area_angstrom2": 55.4, "formula": "C32B96N97Y20", "electron_barrier_eV": 2.27, "hole_barrier_eV": 3.51, "interface_energy_J_per_m2": 2.31, "rough_electron_barriers_at_the_semiconductors_upper_and_lower_faces_from_the_field_in_its_middle_eV": [2.43, 2.11], "k_mesh": [4, 4, 1], "largest_force_eV_per_angstrom": 0.306, "relaxation_settled": true, "thickest_mixed_layer_angstrom": 0.0, "contact_atoms": 52, "contact_atoms_over_3.6_angstrom_from_the_semiconductors": 35, "structure_from_the_learned_potential": {"lattice_angstrom": [[0.0, 7.227, 0.0], [-7.665, 0.0, 0.0], [-3.274, -2.166, 35.647]], "species": ["Y", "Y", "Y", "Y", "C", "C", "C", "C", "C", "C", "C", "C", "Y", "Y", "Y", "Y", "N", "N", "N", "N", "N", "N", "B", "B", "B", "B", "B", "B", "N", "N", "N", "N", "N", "N", "B", "B", "B", "B", "B", "B", "N", "N", "N", "N", "N", "N", "B", "B", "B", "B", "B", "B", "B", "N", "N", "N", "N", "N", "N", "B", "B", "B", "B", "B", "N", "N", "B", "N", "N", "N", "B", "B", "N", "B", "B", "B", "N", "N", "N", "N", "N", "N", "B", "B", "B", "B", "B", "B", "N", "N", "N", "N", "N", "N", "B", "B", "B", "B", "B", "B", "N", "N", "N", "N", "N", "N", "B", "B", "B", "B", "B", "B", "N", "N", "N", "N", "N", "N", "B", "B", "B", "B", "B", "B", "N", "N", "N", "N", "N", "N", "B", "B", "B", "B", "B", "B", "N", "N", "N", "N", "N", "N", "B", "B", "B", "B", "B", "B", "B", "B", "B", "B", "B", "N", "B", "N", "N", "N", "N", "N", "B", "B", "N", "N", "B", "B", "B", "N", "N", "N", "N", "B", "B", "B", "B", "B", "B", "N", "N", "N", "N", "B", "N", "N", "B", "B", "B", "N", "N", "B", "B", "N", "B", "N", "N", "N", "B", "B", "B", "B", "B", "N", "N", "N", "N", "N", "N", "B", "N", "Y", "Y", "Y", "Y", "C", "C", "C", "C", "C", "C", "C", "C", "Y", "Y", "Y", "Y", "C", "C", "C", "C", "C", "C", "C", "C", "Y", "Y", "Y", "Y", "C", "C", "C", "C", "C", "C", "C", "C"], "cartesian_positions_angstrom": [[-7.63, 1.726, -14.581], [-5.711, 5.326, -14.562], [-1.881, 5.327, -14.561], [-3.797, 1.708, -14.539], [-5.705, 0.194, -13.4], [-1.894, 0.192, -13.395], [-7.632, 3.818, -13.393], [-3.798, 3.831, -13.391], [-5.723, 1.314, -12.68], [-1.879, 1.309, -12.675], [-7.63, 4.926, -12.671], [-3.799, 4.906, -12.624], [-7.632, 7.054, -11.816], [-5.726, 3.388, -11.758], [-1.878, 3.383, -11.755], [-3.807, 7.046, -11.703], [-7.673, 2.599, -9.643], [-5.103, 6.195, -9.634], [-2.565, 6.191, -9.624], [0.005, 6.211, -9.585], [-5.132, 2.635, -9.567], [-2.533, 2.638, -9.569], [-3.831, 1.861, -9.517], [-1.279, 1.916, -9.362], [-6.378, 5.526, -9.355], [-6.394, 1.927, -9.357], [-1.282, 5.53, -9.366], [-3.836, 5.511, -9.33], [-3.829, 0.847, -8.349], [-6.392, 0.833, -8.347], [-1.272, 0.833, -8.346], [-6.388, 4.451, -8.327], [-1.273, 4.465, -8.332], [-3.831, 4.438, -8.319], [-5.098, -0.022, -8.288], [-2.56, -0.024, -8.286], [-5.108, 3.563, -8.281], [-7.668, 3.596, -8.284], [-2.548, 3.567, -8.28], [-7.667, 7.186, -8.282], [-5.108, 6.297, -7.03], [-7.669, 2.688, -7.032], [-2.551, 6.294, -7.029], [-5.111, 2.673, -7.021], [-2.551, 2.674, -7.02], [0.001, 6.305, -7.017], [-3.829, 1.786, -6.999], [-6.389, 5.406, -6.974], [-3.828, 5.397, -6.976], [-1.278, 1.791, -6.989], [-1.272, 5.409, -6.98], [-6.39, 1.792, -6.98], [-5.107, -0.014, -5.728], [-6.388, 4.486, -5.742], [-3.829, 0.875, -5.75], [-1.275, 0.881, -5.75], [-3.835, 4.482, -5.739], [-1.278, 4.49, -5.748], [-6.386, 0.877, -5.746], [-7.663, 3.594, -5.721], [-2.552, -0.017, -5.732], [-5.113, 3.585, -5.727], [-2.555, 3.586, -5.727], [0.004, -0.013, -5.726], [-5.11, 6.312, -4.472], [-0.002, 2.691, -4.469], [-3.83, 1.795, -4.457], [-2.554, 6.309, -4.476], [-2.552, 2.69, -4.468], [-5.11, 2.691, -4.468], [-6.387, 5.415, -4.458], [-3.833, 5.412, -4.454], [-0.002, 6.314, -4.474], [-1.277, 1.794, -4.453], [-6.387, 1.795, -4.455], [-1.276, 5.41, -4.453], [-1.278, 4.517, -3.194], [-1.278, 0.903, -3.194], [-6.387, 4.517, -3.194], [-6.387, 0.903, -3.194], [-3.832, 4.517, -3.194], [-3.832, 0.903, -3.194], [0.0, 0.0, -3.194], [0.0, 3.613, -3.194], [-5.11, 0.0, -3.194], [-5.11, 3.613, -3.194], [-2.555, 0.0, -3.194], [-2.555, 3.613, -3.194], [0.0, 6.323, -1.916], [0.0, 2.71, -1.916], [-5.11, 6.323, -1.916], [-5.11, 2.71, -1.916], [-2.555, 6.323, -1.916], [-2.555, 2.71, -1.916], [-6.387, 1.807, -1.916], [-6.387, 5.42, -1.916], [-3.832, 1.807, -1.916], [-3.832, 5.42, -1.916], [-1.278, 1.807, -1.916], [-1.278, 5.42, -1.916], [-6.387, 0.903, -0.639], [-6.387, 4.517, -0.639], [-3.832, 0.903, -0.639], [-3.832, 4.517, -0.639], [-1.278, 0.903, -0.639], [-1.278, 4.517, -0.639], [-5.11, 3.613, -0.639], [-5.11, 7.227, -0.639], [-2.555, 3.613, -0.639], [-2.555, 7.227, -0.639], [0.0, 3.613, -0.639], [0.0, 7.227, -0.639], [-5.11, 2.71, 0.639], [-5.11, 6.323, 0.639], [-2.555, 2.71, 0.639], [-2.555, 6.323, 0.639], [-7.665, 2.71, 0.639], [-7.665, 6.323, 0.639], [-3.832, 5.42, 0.639], [-3.832, 1.807, 0.639], [-1.278, 5.42, 0.639], [-1.278, 1.807, 0.639], [-6.387, 5.42, 0.639], [-6.387, 1.807, 0.639], [-3.832, 4.517, 1.916], [-3.832, 0.903, 1.916], [-1.278, 4.517, 1.916], [-1.278, 0.903, 1.916], [-6.387, 4.517, 1.916], [-6.387, 0.903, 1.916], [-2.555, 0.0, 1.916], [-2.555, 3.613, 1.916], [0.0, 0.0, 1.916], [0.0, 3.613, 1.916], [-5.11, 0.0, 1.916], [-5.11, 3.613, 1.916], [-2.555, 6.323, 3.194], [-2.555, 2.71, 3.194], [0.0, 6.323, 3.194], [0.0, 2.71, 3.194], [-5.11, 6.323, 3.194], [-5.11, 2.71, 3.194], [-1.278, 1.807, 3.194], [-1.278, 5.42, 3.194], [-6.387, 1.807, 3.194], [-6.387, 5.42, 3.194], [-3.832, 1.807, 3.194], [-3.832, 5.42, 3.194], [-2.555, 3.617, 4.451], [-0.002, 3.612, 4.458], [-5.109, 3.611, 4.454], [-2.554, -0.004, 4.46], [-7.662, -0.007, 4.463], [-3.835, 4.51, 4.472], [-5.113, -0.004, 4.465], [-6.392, 0.894, 4.473], [-1.274, 0.896, 4.477], [-3.834, 0.894, 4.482], [-6.388, 4.512, 4.477], [-1.278, 4.513, 4.472], [-3.839, 5.42, 5.728], [-1.277, 1.806, 5.729], [-2.553, 2.704, 5.737], [-0.0, 2.697, 5.742], [-6.39, 5.417, 5.738], [-1.279, 5.414, 5.733], [-6.387, 1.797, 5.733], [-5.113, 2.694, 5.738], [-2.555, 6.314, 5.758], [-5.117, 6.312, 5.75], [-0.007, 6.311, 5.753], [-3.833, 1.802, 5.742], [-7.666, 3.606, 6.977], [-2.558, 3.613, 6.974], [-5.111, 3.604, 6.978], [0.009, -0.0, 6.986], [-2.56, 0.0, 6.992], [-3.832, 4.504, 7.016], [-1.278, 0.885, 7.026], [-6.393, 4.503, 7.027], [-6.383, 0.887, 7.023], [-5.112, 7.204, 7.022], [-3.835, 0.882, 7.031], [-1.278, 4.512, 7.032], [-1.276, 1.807, 8.262], [-3.847, 5.414, 8.279], [-6.379, 5.415, 8.288], [-0.009, 2.66, 8.309], [-2.547, 2.661, 8.304], [-1.28, 5.421, 8.31], [-6.381, 1.771, 8.311], [-5.111, 2.664, 8.315], [-3.841, 1.776, 8.312], [-5.114, 6.282, 8.334], [-2.563, 6.291, 8.355], [-7.662, 6.291, 8.354], [-0.012, 3.734, 9.304], [-2.543, 3.734, 9.307], [-5.109, 3.743, 9.318], [-2.578, 0.179, 9.358], [-7.655, 0.189, 9.349], [-6.41, 4.373, 9.586], [-6.402, 0.876, 9.596], [-3.811, 4.38, 9.585], [-3.826, 0.875, 9.596], [-1.286, 0.841, 9.609], [-1.276, 4.408, 9.628], [-5.113, 7.164, 9.676], [-5.126, 6.456, 10.982], [-6.875, 5.283, 11.802], [-5.156, 1.357, 11.83], [-3.396, 5.275, 11.815], [-1.326, 1.503, 11.949], [-5.143, 3.647, 12.812], [-1.315, 3.674, 12.821], [-7.154, 0.083, 12.951], [-3.141, 0.078, 12.966], [-1.313, 4.769, 13.522], [-5.146, 4.704, 13.598], [-7.091, 1.204, 13.625], [-3.215, 1.204, 13.631], [-7.051, 3.298, 14.8], [-3.252, 3.301, 14.804], [-5.151, 6.861, 14.819], [-1.314, 6.839, 14.851], [-7.073, 5.4, 16.068], [-1.32, 1.77, 16.048], [-3.229, 5.402, 16.067], [-5.154, 1.772, 16.057], [-7.067, 6.518, 16.716], [-1.32, 2.896, 16.677], [-3.238, 6.521, 16.713], [-5.153, 2.897, 16.688], [-7.068, 1.412, 17.923], [-1.321, 5.01, 17.93], [-3.236, 1.416, 17.918], [-5.15, 5.02, 17.921], [-7.071, 3.542, 19.16], [-1.322, 7.145, 19.159], [-3.238, 3.537, 19.162], [-5.156, 7.149, 19.159], [-7.071, 4.66, 19.784], [-1.32, 1.042, 19.777], [-3.24, 4.658, 19.784], [-5.158, 1.044, 19.778]]}, "structure_relaxed_in_r2scan": {"lattice_angstrom": [[0.0, 7.227, 0.0], [-7.665, 0.0, 0.0], [-3.321, -2.01, 35.735]], "species": ["Y", "Y", "Y", "Y", "C", "C", "C", "C", "C", "C", "C", "C", "Y", "Y", "Y", "Y", "N", "N", "N", "N", "N", "N", "B", "B", "B", "B", "B", "B", "N", "N", "N", "N", "N", "N", "B", "B", "B", "B", "B", "B", "N", "N", "N", "N", "N", "N", "B", "B", "B", "B", "B", "B", "B", "N", "N", "N", "N", "N", "N", "B", "B", "B", "B", "B", "N", "N", "B", "N", "N", "N", "B", "B", "N", "B", "B", "B", "N", "N", "N", "N", "N", "N", "B", "B", "B", "B", "B", "B", "N", "N", "N", "N", "N", "N", "B", "B", "B", "B", "B", "B", "N", "N", "N", "N", "N", "N", "B", "B", "B", "B", "B", "B", "N", "N", "N", "N", "N", "N", "B", "B", "B", "B", "B", "B", "N", "N", "N", "N", "N", "N", "B", "B", "B", "B", "B", "B", "N", "N", "N", "N", "N", "N", "B", "B", "B", "B", "B", "B", "B", "B", "B", "B", "B", "N", "B", "N", "N", "N", "N", "N", "B", "B", "N", "N", "B", "B", "B", "N", "N", "N", "N", "B", "B", "B", "B", "B", "B", "N", "N", "N", "N", "B", "N", "N", "B", "B", "B", "N", "N", "B", "B", "N", "B", "N", "N", "N", "B", "B", "B", "B", "B", "N", "N", "N", "N", "N", "N", "B", "N", "Y", "Y", "Y", "Y", "C", "C", "C", "C", "C", "C", "C", "C", "Y", "Y", "Y", "Y", "C", "C", "C", "C", "C", "C", "C", "C", "Y", "Y", "Y", "Y", "C", "C", "C", "C", "C", "C", "C", "C"], "cartesian_positions_angstrom": [[-7.592, 1.544, -14.661], [-5.621, 5.153, -14.622], [-1.839, 5.16, -14.607], [-3.74, 1.547, -14.59], [-5.66, 0.024, -13.427], [-1.828, 0.05, -13.478], [-7.569, 3.617, -13.409], [-3.731, 3.691, -13.501], [-5.682, 1.161, -12.775], [-1.8, 1.154, -12.758], [-7.56, 4.757, -12.774], [-3.742, 4.763, -12.717], [-7.589, 6.856, -11.818], [-5.588, 3.241, -11.749], [-1.887, 3.234, -11.717], [-3.712, 6.879, -11.666], [-7.668, 2.656, -9.615], [-5.095, 6.275, -9.59], [-2.582, 6.284, -9.563], [0.007, 6.292, -9.556], [-5.134, 2.698, -9.539], [-2.53, 2.696, -9.535], [-3.829, 1.899, -9.621], [-1.278, 1.949, -9.372], [-6.38, 5.57, -9.413], [-6.392, 1.97, -9.362], [-1.289, 5.528, -9.51], [-3.835, 5.554, -9.349], [-3.835, 0.908, -8.339], [-6.392, 0.895, -8.317], [-1.279, 0.885, -8.315], [-6.388, 4.514, -8.317], [-1.277, 4.516, -8.325], [-3.834, 4.496, -8.3], [-5.094, 0.028, -8.33], [-2.576, 0.016, -8.331], [-5.112, 3.616, -8.316], [-7.671, 3.644, -8.333], [-2.547, 3.618, -8.319], [-7.668, 7.228, -8.326], [-5.109, 6.335, -7.025], [-7.67, 2.721, -7.03], [-2.56, 6.331, -7.022], [-5.115, 2.72, -7.015], [-2.552, 2.717, -7.017], [-0.0, 6.336, -7.024], [-3.834, 1.817, -7.042], [-6.389, 5.438, -7.015], [-3.833, 5.428, -7.004], [-1.283, 1.816, -7.01], [-1.279, 5.434, -7.028], [-6.388, 1.824, -7.005], [-5.112, 0.009, -5.746], [-6.387, 4.526, -5.75], [-3.836, 0.909, -5.758], [-1.278, 0.91, -5.747], [-3.832, 4.524, -5.742], [-1.279, 4.525, -5.753], [-6.392, 0.912, -5.747], [-7.666, 3.626, -5.749], [-2.558, 0.008, -5.75], [-5.109, 3.619, -5.743], [-2.555, 3.618, -5.746], [-0.003, 0.005, -5.747], [-5.11, 6.326, -4.472], [-0.001, 2.716, -4.476], [-3.833, 1.808, -4.471], [-2.556, 6.328, -4.475], [-2.554, 2.712, -4.472], [-5.111, 2.713, -4.471], [-6.388, 5.424, -4.466], [-3.832, 5.423, -4.463], [-0.001, 6.328, -4.473], [-1.276, 1.81, -4.465], [-6.389, 1.812, -4.464], [-1.279, 5.423, -4.468], [-1.278, 4.517, -3.194], [-1.278, 0.903, -3.194], [-6.387, 4.517, -3.194], [-6.387, 0.903, -3.194], [-3.832, 4.517, -3.194], [-3.832, 0.903, -3.194], [0.0, 0.0, -3.194], [0.0, 3.613, -3.194], [-5.11, 0.0, -3.194], [-5.11, 3.613, -3.194], [-2.555, 0.0, -3.194], [-2.555, 3.613, -3.194], [0.0, 6.323, -1.916], [0.0, 2.71, -1.916], [-5.11, 6.323, -1.916], [-5.11, 2.71, -1.916], [-2.555, 6.323, -1.916], [-2.555, 2.71, -1.916], [-6.387, 1.807, -1.916], [-6.387, 5.42, -1.916], [-3.832, 1.807, -1.916], [-3.832, 5.42, -1.916], [-1.278, 1.807, -1.916], [-1.278, 5.42, -1.916], [-6.387, 0.903, -0.639], [-6.387, 4.517, -0.639], [-3.832, 0.903, -0.639], [-3.832, 4.517, -0.639], [-1.278, 0.903, -0.639], [-1.278, 4.517, -0.639], [-5.11, 3.613, -0.639], [-5.11, 7.227, -0.639], [-2.555, 3.613, -0.639], [-2.555, 7.227, -0.639], [0.0, 3.613, -0.639], [0.0, 7.227, -0.639], [-5.11, 2.71, 0.639], [-5.11, 6.323, 0.639], [-2.555, 2.71, 0.639], [-2.555, 6.323, 0.639], [-7.665, 2.71, 0.639], [-7.665, 6.323, 0.639], [-3.832, 5.42, 0.639], [-3.832, 1.807, 0.639], [-1.278, 5.42, 0.639], [-1.278, 1.807, 0.639], [-6.387, 5.42, 0.639], [-6.387, 1.807, 0.639], [-3.832, 4.517, 1.916], [-3.832, 0.903, 1.916], [-1.278, 4.517, 1.916], [-1.278, 0.903, 1.916], [-6.387, 4.517, 1.916], [-6.387, 0.903, 1.916], [-2.555, 0.0, 1.916], [-2.555, 3.613, 1.916], [0.0, 0.0, 1.916], [0.0, 3.613, 1.916], [-5.11, 0.0, 1.916], [-5.11, 3.613, 1.916], [-2.555, 6.323, 3.194], [-2.555, 2.71, 3.194], [0.0, 6.323, 3.194], [0.0, 2.71, 3.194], [-5.11, 6.323, 3.194], [-5.11, 2.71, 3.194], [-1.278, 1.807, 3.194], [-1.278, 5.42, 3.194], [-6.387, 1.807, 3.194], [-6.387, 5.42, 3.194], [-3.832, 1.807, 3.194], [-3.832, 5.42, 3.194], [-2.552, 3.616, 4.464], [0.0, 3.616, 4.466], [-5.109, 3.616, 4.465], [-2.558, 0.005, 4.472], [-7.661, 0.005, 4.47], [-3.83, 4.517, 4.466], [-5.108, 0.0, 4.473], [-6.384, 0.905, 4.468], [-1.276, 0.902, 4.466], [-3.834, 0.907, 4.474], [-6.387, 4.52, 4.471], [-1.276, 4.522, 4.471], [-3.828, 5.425, 5.743], [-1.278, 1.801, 5.742], [-2.554, 2.707, 5.737], [0.003, 2.703, 5.737], [-6.381, 5.43, 5.747], [-1.276, 5.425, 5.755], [-6.385, 1.793, 5.753], [-5.112, 2.704, 5.738], [-2.551, 6.324, 5.747], [-5.102, 6.325, 5.746], [0.001, 6.323, 5.744], [-3.833, 1.799, 5.759], [-7.667, 3.621, 6.984], [-2.558, 3.621, 6.987], [-5.11, 3.622, 6.986], [-0.003, 0.001, 7.027], [-2.555, -0.002, 7.04], [-3.831, 4.521, 7.008], [-1.278, 0.897, 7.017], [-6.392, 4.52, 7.01], [-6.391, 0.89, 7.026], [-5.108, 7.219, 7.044], [-3.831, 0.891, 7.032], [-1.279, 4.524, 7.025], [-1.28, 1.808, 8.299], [-3.83, 5.45, 8.316], [-6.382, 5.448, 8.316], [-0.002, 2.685, 8.268], [-2.555, 2.684, 8.274], [-1.282, 5.456, 8.347], [-6.38, 1.792, 8.328], [-5.113, 2.693, 8.283], [-3.843, 1.787, 8.341], [-5.108, 6.301, 8.322], [-2.556, 6.322, 8.356], [-7.663, 6.322, 8.358], [-0.01, 3.737, 9.289], [-2.545, 3.74, 9.292], [-5.111, 3.754, 9.306], [-2.572, 0.139, 9.602], [-7.653, 0.183, 9.51], [-6.405, 4.406, 9.547], [-6.381, 0.939, 9.577], [-3.818, 4.406, 9.546], [-3.844, 0.943, 9.587], [-1.275, 0.951, 9.55], [-1.275, 4.413, 9.598], [-5.106, 7.226, 9.665], [-5.132, 6.48, 10.965], [-6.893, 5.339, 11.732], [-5.151, 1.326, 11.801], [-3.344, 5.362, 11.718], [-1.32, 1.31, 11.842], [-5.137, 3.658, 12.791], [-1.315, 3.553, 12.822], [-7.109, 0.043, 13.046], [-3.174, 0.047, 13.075], [-1.305, 4.664, 13.48], [-5.139, 4.685, 13.603], [-7.083, 1.192, 13.66], [-3.224, 1.2, 13.667], [-7.057, 3.298, 14.758], [-3.238, 3.314, 14.765], [-5.154, 6.85, 14.843], [-1.306, 6.798, 14.861], [-7.09, 5.382, 16.092], [-1.311, 1.731, 16.065], [-3.194, 5.388, 16.084], [-5.153, 1.775, 16.063], [-7.062, 6.483, 16.765], [-1.304, 2.862, 16.685], [-3.238, 6.496, 16.746], [-5.143, 2.896, 16.698], [-7.051, 1.396, 17.95], [-1.322, 4.984, 17.957], [-3.229, 1.41, 17.932], [-5.14, 5.014, 17.958], [-7.058, 3.523, 19.193], [-1.32, 7.126, 19.194], [-3.221, 3.514, 19.193], [-5.146, 7.141, 19.188], [-7.065, 4.645, 19.819], [-1.325, 1.031, 19.8], [-3.223, 4.639, 19.816], [-5.13, 1.039, 19.81]]}}, {"contact_face": "(101)", "contact_strains_percent": [6.5, -1.7], "area_angstrom2": 55.4, "formula": "C32B96N96Y20", "electron_barrier_eV": 2.1, "hole_barrier_eV": 3.68, "interface_energy_J_per_m2": 2.56, "k_mesh": [4, 4, 1], "largest_force_eV_per_angstrom": 0.348, "relaxation_settled": true, "thickest_mixed_layer_angstrom": 0.0, "contact_atoms": 52, "contact_atoms_over_3.6_angstrom_from_the_semiconductors": 36, "structure_from_the_learned_potential": {"lattice_angstrom": [[0.0, 7.227, 0.0], [-7.665, 0.0, 0.0], [-1.218, -0.02, 35.334]], "species": ["Y", "Y", "Y", "Y", "C", "C", "C", "C", "C", "C", "C", "C", "Y", "Y", "Y", "Y", "N", "N", "N", "N", "N", "N", "B", "B", "B", "B", "B", "B", "N", "N", "N", "N", "N", "B", "N", "B", "B", "B", "B", "B", "N", "N", "N", "N", "N", "N", "B", "B", "B", "B", "B", "B", "N", "N", "N", "N", "N", "B", "N", "B", "B", "B", "B", "B", "N", "N", "N", "N", "N", "B", "N", "B", "B", "B", "B", "B", "N", "N", "N", "N", "N", "N", "B", "B", "B", "B", "B", "B", "N", "N", "N", "N", "N", "N", "B", "B", "B", "B", "B", "B", "N", "N", "N", "N", "N", "N", "B", "B", "B", "B", "B", "B", "N", "N", "N", "N", "N", "N", "B", "B", "B", "B", "B", "B", "N", "N", "N", "N", "N", "N", "B", "B", "B", "B", "B", "B", "N", "N", "N", "N", "N", "N", "B", "B", "B", "B", "B", "B", "B", "B", "B", "B", "B", "B", "N", "N", "N", "N", "N", "N", "B", "N", "B", "B", "B", "N", "B", "B", "N", "N", "N", "N", "B", "B", "B", "B", "B", "B", "N", "N", "N", "N", "N", "N", "B", "B", "B", "B", "N", "B", "N", "B", "N", "N", "N", "N", "B", "B", "B", "B", "B", "B", "N", "N", "N", "N", "N", "N", "Y", "Y", "Y", "Y", "C", "C", "C", "C", "C", "C", "C", "C", "Y", "Y", "Y", "Y", "C", "C", "C", "C", "C", "C", "C", "C", "Y", "Y", "Y", "Y", "C", "C", "C", "C", "C", "C", "C", "C"], "cartesian_positions_angstrom": [[-2.852, 4.46, -14.557], [-2.852, 0.846, -14.557], [-6.722, 2.65, -14.539], [-6.722, 6.263, -14.539], [-4.561, 2.591, -13.423], [-4.562, 6.205, -13.424], [-0.695, 4.519, -13.396], [-0.696, 0.905, -13.396], [-3.413, 2.621, -12.757], [-3.412, 6.235, -12.757], [-7.211, 4.481, -12.699], [-7.212, 0.867, -12.699], [-1.248, 2.76, -11.826], [-1.248, 6.373, -11.824], [-5.091, 4.342, -11.809], [-5.091, 0.728, -11.808], [-5.103, 2.6, -9.692], [-5.109, 6.204, -9.689], [-2.533, 2.605, -9.6], [-2.526, 6.22, -9.595], [-0.014, 2.606, -9.587], [-0.02, 6.217, -9.581], [-6.393, 1.935, -9.386], [-6.401, 5.54, -9.385], [-3.814, 5.551, -9.381], [-3.816, 1.933, -9.391], [-1.274, 1.917, -9.299], [-1.274, 5.52, -9.296], [-3.83, 0.847, -8.359], [-6.38, 0.845, -8.353], [-3.826, 4.454, -8.354], [-6.383, 4.448, -8.353], [-1.28, 0.833, -8.311], [-5.104, 3.59, -8.298], [-1.276, 4.435, -8.307], [-5.106, -0.021, -8.301], [0.001, 7.202, -8.287], [-2.55, 3.577, -8.286], [-2.553, 7.2, -8.29], [0.001, 3.578, -8.287], [-5.116, 2.688, -7.046], [-5.107, 6.299, -7.052], [-2.564, 2.683, -7.026], [-7.661, 6.3, -7.03], [-2.557, 6.301, -7.036], [-0.001, 2.681, -7.028], [-6.39, 1.796, -6.988], [-3.83, 5.41, -6.987], [-3.84, 1.796, -6.99], [-6.386, 5.41, -6.992], [-1.276, 5.404, -6.97], [-1.281, 1.79, -6.965], [-3.83, 4.504, -5.753], [-6.382, 0.885, -5.758], [-3.833, 0.889, -5.757], [-6.381, 4.506, -5.754], [-1.272, 0.878, -5.741], [-5.106, 3.611, -5.738], [-1.275, 4.503, -5.738], [0.006, 3.609, -5.736], [-5.106, -0.007, -5.741], [-2.552, 3.606, -5.728], [-2.556, -0.011, -5.732], [-7.656, -0.015, -5.726], [-5.107, 2.706, -4.485], [-5.108, 6.322, -4.485], [0.006, 2.709, -4.481], [-2.55, 2.706, -4.475], [-2.551, 6.318, -4.476], [-3.83, 5.423, -4.457], [0.007, 6.316, -4.472], [-3.827, 1.808, -4.461], [-6.381, 5.42, -4.456], [-6.384, 1.806, -4.462], [-1.271, 1.807, -4.457], [-1.271, 5.421, -4.45], [-1.278, 4.517, -3.194], [-1.278, 0.903, -3.194], [-6.387, 4.517, -3.194], [-6.387, 0.903, -3.194], [-3.832, 4.517, -3.194], [-3.832, 0.903, -3.194], [0.0, 0.0, -3.194], [0.0, 3.613, -3.194], [-5.11, 0.0, -3.194], [-5.11, 3.613, -3.194], [-2.555, 0.0, -3.194], [-2.555, 3.613, -3.194], [0.0, 6.323, -1.916], [0.0, 2.71, -1.916], [-5.11, 6.323, -1.916], [-5.11, 2.71, -1.916], [-2.555, 6.323, -1.916], [-2.555, 2.71, -1.916], [-6.387, 1.807, -1.916], [-6.387, 5.42, -1.916], [-3.832, 1.807, -1.916], [-3.832, 5.42, -1.916], [-1.278, 1.807, -1.916], [-1.278, 5.42, -1.916], [-6.387, 0.903, -0.639], [-6.387, 4.517, -0.639], [-3.832, 0.903, -0.639], [-3.832, 4.517, -0.639], [-1.278, 0.903, -0.639], [-1.278, 4.517, -0.639], [-5.11, 3.613, -0.639], [-5.11, 7.227, -0.639], [-2.555, 3.613, -0.639], [-2.555, 7.227, -0.639], [0.0, 3.613, -0.639], [0.0, 7.227, -0.639], [-5.11, 2.71, 0.639], [-5.11, 6.323, 0.639], [-2.555, 2.71, 0.639], [-2.555, 6.323, 0.639], [-7.665, 2.71, 0.639], [-7.665, 6.323, 0.639], [-3.832, 5.42, 0.639], [-3.832, 1.807, 0.639], [-1.278, 5.42, 0.639], [-1.278, 1.807, 0.639], [-6.387, 5.42, 0.639], [-6.387, 1.807, 0.639], [-3.832, 4.517, 1.916], [-3.832, 0.903, 1.916], [-1.278, 4.517, 1.916], [-1.278, 0.903, 1.916], [-6.387, 4.517, 1.916], [-6.387, 0.903, 1.916], [-2.555, 0.0, 1.916], [-2.555, 3.613, 1.916], [0.0, 0.0, 1.916], [0.0, 3.613, 1.916], [-5.11, 0.0, 1.916], [-5.11, 3.613, 1.916], [-2.555, 6.323, 3.194], [-2.555, 2.71, 3.194], [0.0, 6.323, 3.194], [0.0, 2.71, 3.194], [-5.11, 6.323, 3.194], [-5.11, 2.71, 3.194], [-1.278, 1.807, 3.194], [-1.278, 5.42, 3.194], [-6.387, 1.807, 3.194], [-6.387, 5.42, 3.194], [-3.832, 1.807, 3.194], [-3.832, 5.42, 3.194], [-5.113, 3.612, 4.447], [-7.668, 3.607, 4.46], [-2.561, -0.009, 4.463], [-7.67, -0.01, 4.462], [-5.113, -0.008, 4.458], [-2.555, 3.608, 4.461], [-1.279, 4.506, 4.48], [-6.393, 4.504, 4.47], [-1.284, 0.888, 4.475], [-3.834, 4.503, 4.47], [-3.836, 0.891, 4.469], [-6.394, 0.887, 4.468], [-6.395, 5.404, 5.724], [-5.115, 2.692, 5.732], [-3.83, 5.399, 5.73], [-1.284, 5.408, 5.735], [-1.278, 1.789, 5.732], [-5.112, 6.294, 5.74], [-3.832, 1.795, 5.723], [-6.394, 1.793, 5.722], [-2.557, 6.3, 5.754], [-0.009, 2.688, 5.75], [-7.674, 6.296, 5.75], [-2.549, 2.689, 5.753], [-5.119, 3.591, 6.966], [-2.558, 3.588, 6.991], [-2.557, -0.018, 6.986], [-7.673, 3.59, 6.986], [-7.665, -0.019, 6.977], [-5.108, -0.022, 6.967], [-3.832, 4.478, 7.029], [-6.401, 4.484, 7.021], [-3.828, 0.879, 7.027], [-6.391, 0.872, 7.02], [-1.286, 4.485, 7.041], [-1.279, 0.873, 7.045], [-1.284, 1.776, 8.3], [-3.838, 5.379, 8.287], [-6.396, 5.38, 8.285], [-1.277, 5.394, 8.294], [-5.115, 2.623, 8.3], [-3.842, 1.768, 8.293], [-5.116, 6.234, 8.305], [-6.391, 1.767, 8.284], [-2.562, 2.64, 8.362], [-7.672, 2.639, 8.354], [-2.559, 6.251, 8.351], [-7.669, 6.26, 8.344], [-5.12, 3.7, 9.298], [-7.651, 3.725, 9.388], [-2.576, 3.737, 9.389], [-2.568, 0.113, 9.388], [-7.654, 0.108, 9.388], [-5.118, 0.092, 9.298], [-6.37, 4.404, 9.59], [-3.869, 4.404, 9.597], [-6.372, 0.788, 9.587], [-3.858, 0.784, 9.599], [-1.276, 0.776, 9.699], [-1.276, 4.39, 9.693], [-5.139, 4.548, 11.836], [-5.138, 0.934, 11.834], [-1.291, 2.518, 11.819], [-1.29, 6.13, 11.82], [-6.838, 2.655, 12.718], [-2.974, 4.409, 12.763], [-6.838, 6.268, 12.718], [-2.974, 0.796, 12.762], [-5.685, 2.689, 13.412], [-1.82, 4.377, 13.433], [-1.82, 0.764, 13.432], [-5.685, 6.303, 13.412], [-7.325, 4.432, 14.55], [-7.325, 0.819, 14.55], [-3.527, 2.631, 14.566], [-3.527, 6.244, 14.566], [-1.367, 6.242, 15.876], [-5.194, 0.833, 15.902], [-1.367, 2.629, 15.876], [-5.193, 4.446, 15.902], [-0.206, 6.247, 16.423], [-4.028, 0.82, 16.444], [-0.205, 2.634, 16.424], [-4.028, 4.434, 16.444], [-5.728, 6.244, 17.676], [-1.874, 0.824, 17.669], [-5.727, 2.631, 17.676], [-1.874, 4.437, 17.669], [-3.575, 6.245, 18.902], [-7.398, 0.833, 18.924], [-3.575, 2.632, 18.902], [-7.398, 4.446, 18.924], [-2.408, 6.25, 19.444], [-6.235, 0.819, 19.47], [-2.408, 2.637, 19.444], [-6.235, 4.433, 19.47]]}, "structure_relaxed_in_r2scan": {"lattice_angstrom": [[0.0, 7.227, 0.0], [-7.665, 0.0, 0.0], [-1.075, -0.014, 35.207]], "species": ["Y", "Y", "Y", "Y", "C", "C", "C", "C", "C", "C", "C", "C", "Y", "Y", "Y", "Y", "N", "N", "N", "N", "N", "N", "B", "B", "B", "B", "B", "B", "N", "N", "N", "N", "N", "B", "N", "B", "B", "B", "B", "B", "N", "N", "N", "N", "N", "N", "B", "B", "B", "B", "B", "B", "N", "N", "N", "N", "N", "B", "N", "B", "B", "B", "B", "B", "N", "N", "N", "N", "N", "B", "N", "B", "B", "B", "B", "B", "N", "N", "N", "N", "N", "N", "B", "B", "B", "B", "B", "B", "N", "N", "N", "N", "N", "N", "B", "B", "B", "B", "B", "B", "N", "N", "N", "N", "N", "N", "B", "B", "B", "B", "B", "B", "N", "N", "N", "N", "N", "N", "B", "B", "B", "B", "B", "B", "N", "N", "N", "N", "N", "N", "B", "B", "B", "B", "B", "B", "N", "N", "N", "N", "N", "N", "B", "B", "B", "B", "B", "B", "B", "B", "B", "B", "B", "B", "N", "N", "N", "N", "N", "N", "B", "N", "B", "B", "B", "N", "B", "B", "N", "N", "N", "N", "B", "B", "B", "B", "B", "B", "N", "N", "N", "N", "N", "N", "B", "B", "B", "B", "N", "B", "N", "B", "N", "N", "N", "N", "B", "B", "B", "B", "B", "B", "N", "N", "N", "N", "N", "N", "Y", "Y", "Y", "Y", "C", "C", "C", "C", "C", "C", "C", "C", "Y", "Y", "Y", "Y", "C", "C", "C", "C", "C", "C", "C", "C", "Y", "Y", "Y", "Y", "C", "C", "C", "C", "C", "C", "C", "C"], "cartesian_positions_angstrom": [[-2.94, 4.65, -14.507], [-2.937, 1.038, -14.501], [-6.786, 2.827, -14.471], [-6.788, 6.439, -14.472], [-4.654, 2.756, -13.342], [-4.659, 6.371, -13.344], [-0.759, 4.704, -13.303], [-0.769, 1.094, -13.271], [-3.467, 2.844, -12.797], [-3.47, 6.455, -12.802], [-7.277, 4.673, -12.658], [-7.273, 1.062, -12.652], [-1.384, 2.964, -11.684], [-1.385, 6.547, -11.69], [-5.134, 4.544, -11.664], [-5.131, 0.928, -11.659], [-5.115, 2.648, -9.685], [-5.11, 6.262, -9.686], [-2.514, 2.689, -9.543], [-2.518, 6.31, -9.541], [-0.042, 2.675, -9.556], [-0.042, 6.306, -9.547], [-6.417, 1.946, -9.474], [-6.421, 5.567, -9.487], [-3.798, 5.549, -9.508], [-3.8, 1.934, -9.508], [-1.277, 1.98, -9.257], [-1.277, 5.576, -9.295], [-3.833, 0.901, -8.334], [-6.382, 0.898, -8.331], [-3.835, 4.511, -8.338], [-6.393, 4.517, -8.339], [-1.281, 0.894, -8.263], [-5.114, 3.612, -8.364], [-1.275, 4.509, -8.265], [-5.105, -0.006, -8.36], [0.001, 7.248, -8.316], [-2.557, 3.634, -8.314], [-2.561, 7.241, -8.312], [0.0, 3.628, -8.315], [-5.106, 2.709, -7.049], [-5.109, 6.32, -7.046], [-2.558, 2.717, -7.014], [-7.66, 6.33, -7.017], [-2.555, 6.328, -7.008], [0.0, 2.721, -7.007], [-6.388, 1.814, -7.028], [-3.83, 5.422, -7.033], [-3.831, 1.807, -7.031], [-6.387, 5.423, -7.026], [-1.275, 5.438, -6.987], [-1.278, 1.824, -6.983], [-3.84, 4.515, -5.755], [-6.392, 0.906, -5.753], [-3.833, 0.906, -5.749], [-6.392, 4.521, -5.746], [-1.286, 0.911, -5.738], [-5.118, 3.616, -5.76], [-1.282, 4.528, -5.736], [-0.003, 3.621, -5.739], [-5.112, 0.008, -5.762], [-2.56, 3.619, -5.748], [-2.562, -0.001, -5.74], [-7.67, 0.006, -5.749], [-5.116, 2.712, -4.476], [-5.113, 6.331, -4.48], [-0.004, 2.714, -4.468], [-2.56, 2.717, -4.472], [-2.566, 6.324, -4.465], [-3.843, 5.419, -4.473], [-0.002, 6.332, -4.473], [-3.838, 1.811, -4.469], [-6.389, 5.428, -4.467], [-6.392, 1.809, -4.471], [-1.282, 1.81, -4.462], [-1.282, 5.428, -4.46], [-1.278, 4.517, -3.194], [-1.278, 0.903, -3.194], [-6.387, 4.517, -3.194], [-6.387, 0.903, -3.194], [-3.832, 4.517, -3.194], [-3.832, 0.903, -3.194], [0.0, 0.0, -3.194], [0.0, 3.613, -3.194], [-5.11, 0.0, -3.194], [-5.11, 3.613, -3.194], [-2.555, 0.0, -3.194], [-2.555, 3.613, -3.194], [0.0, 6.323, -1.916], [0.0, 2.71, -1.916], [-5.11, 6.323, -1.916], [-5.11, 2.71, -1.916], [-2.555, 6.323, -1.916], [-2.555, 2.71, -1.916], [-6.387, 1.807, -1.916], [-6.387, 5.42, -1.916], [-3.832, 1.807, -1.916], [-3.832, 5.42, -1.916], [-1.278, 1.807, -1.916], [-1.278, 5.42, -1.916], [-6.387, 0.903, -0.639], [-6.387, 4.517, -0.639], [-3.832, 0.903, -0.639], [-3.832, 4.517, -0.639], [-1.278, 0.903, -0.639], [-1.278, 4.517, -0.639], [-5.11, 3.613, -0.639], [-5.11, 7.227, -0.639], [-2.555, 3.613, -0.639], [-2.555, 7.227, -0.639], [0.0, 3.613, -0.639], [0.0, 7.227, -0.639], [-5.11, 2.71, 0.639], [-5.11, 6.323, 0.639], [-2.555, 2.71, 0.639], [-2.555, 6.323, 0.639], [-7.665, 2.71, 0.639], [-7.665, 6.323, 0.639], [-3.832, 5.42, 0.639], [-3.832, 1.807, 0.639], [-1.278, 5.42, 0.639], [-1.278, 1.807, 0.639], [-6.387, 5.42, 0.639], [-6.387, 1.807, 0.639], [-3.832, 4.517, 1.916], [-3.832, 0.903, 1.916], [-1.278, 4.517, 1.916], [-1.278, 0.903, 1.916], [-6.387, 4.517, 1.916], [-6.387, 0.903, 1.916], [-2.555, 0.0, 1.916], [-2.555, 3.613, 1.916], [0.0, 0.0, 1.916], [0.0, 3.613, 1.916], [-5.11, 0.0, 1.916], [-5.11, 3.613, 1.916], [-2.555, 6.323, 3.194], [-2.555, 2.71, 3.194], [0.0, 6.323, 3.194], [0.0, 2.71, 3.194], [-5.11, 6.323, 3.194], [-5.11, 2.71, 3.194], [-1.278, 1.807, 3.194], [-1.278, 5.42, 3.194], [-6.387, 1.807, 3.194], [-6.387, 5.42, 3.194], [-3.832, 1.807, 3.194], [-3.832, 5.42, 3.194], [-5.108, 3.623, 4.461], [-7.662, 3.616, 4.472], [-2.554, 0.003, 4.472], [-7.661, 0.008, 4.469], [-5.107, -0.005, 4.47], [-2.554, 3.614, 4.473], [-1.277, 4.515, 4.471], [-6.388, 4.527, 4.47], [-1.277, 0.906, 4.474], [-3.826, 4.526, 4.471], [-3.833, 0.907, 4.466], [-6.379, 0.908, 4.466], [-6.392, 5.42, 5.75], [-5.108, 2.715, 5.732], [-3.828, 5.416, 5.753], [-1.277, 5.412, 5.758], [-1.274, 1.801, 5.763], [-5.109, 6.321, 5.748], [-3.832, 1.804, 5.743], [-6.387, 1.807, 5.742], [-2.552, 6.318, 5.75], [0.001, 2.707, 5.752], [-7.67, 6.321, 5.745], [-2.552, 2.7, 5.749], [-5.113, 3.626, 6.984], [-2.55, 3.606, 7.029], [-2.555, -0.004, 7.03], [-7.668, 3.612, 7.032], [-7.664, -0.0, 7.025], [-5.109, 0.016, 6.987], [-3.827, 4.509, 7.015], [-6.393, 4.518, 7.015], [-3.826, 0.907, 7.01], [-6.39, 0.909, 7.011], [-1.28, 4.512, 7.052], [-1.28, 0.895, 7.052], [-1.284, 1.8, 8.364], [-3.827, 5.428, 8.312], [-6.392, 5.429, 8.318], [-1.282, 5.41, 8.367], [-5.109, 2.696, 8.265], [-3.834, 1.814, 8.315], [-5.11, 6.303, 8.262], [-6.385, 1.815, 8.318], [-2.563, 2.701, 8.338], [-7.664, 2.693, 8.339], [-2.555, 6.316, 8.335], [-7.67, 6.313, 8.332], [-5.114, 3.766, 9.291], [-7.632, 3.747, 9.487], [-2.588, 3.743, 9.502], [-2.586, 0.124, 9.502], [-7.637, 0.134, 9.476], [-5.114, 0.164, 9.256], [-6.348, 4.492, 9.55], [-3.872, 4.495, 9.54], [-6.346, 0.863, 9.555], [-3.876, 0.869, 9.545], [-1.276, 0.838, 9.684], [-1.277, 4.448, 9.688], [-5.015, 4.73, 11.692], [-5.018, 1.145, 11.686], [-1.255, 2.731, 11.662], [-1.257, 6.343, 11.658], [-6.783, 2.856, 12.663], [-2.926, 4.636, 12.798], [-6.784, 6.474, 12.656], [-2.93, 1.026, 12.794], [-5.635, 2.886, 13.306], [-1.738, 4.558, 13.34], [-1.743, 0.942, 13.339], [-5.624, 6.5, 13.277], [-7.275, 4.622, 14.474], [-7.277, 1.009, 14.473], [-3.455, 2.832, 14.506], [-3.455, 6.444, 14.5], [-1.299, 6.434, 15.788], [-5.14, 1.041, 15.802], [-1.296, 2.82, 15.788], [-5.14, 4.662, 15.802], [-0.15, 6.449, 16.368], [-3.984, 1.018, 16.372], [-0.148, 2.836, 16.37], [-3.984, 4.63, 16.373], [-5.643, 6.444, 17.602], [-1.829, 1.027, 17.606], [-5.64, 2.833, 17.6], [-1.831, 4.639, 17.607], [-3.488, 6.437, 18.835], [-7.321, 1.03, 18.843], [-3.486, 2.825, 18.833], [-7.323, 4.64, 18.838], [-2.332, 6.468, 19.405], [-6.171, 1.014, 19.42], [-2.331, 2.847, 19.407], [-6.175, 4.623, 19.421]]}}], "notes_on_the_results": {"notes": ["the search could add or remove atoms at the chemical potentials given, as if from a reservoir, and the interface energy includes what that gained; had the two crystals been their only source, with pure elements left over, the same cells would give 2.73 J/m², or less if those elements reacted in turn"]}, "run_times": ["structure search with the learned potential PET-MAD, 6 runs (179 to 252 atoms): 1,128 to 1,328 s each on 16 vCPUs (AMD EPYC).", "r²SCAN relaxation in our DFT code, 3 runs (240 to 245 atoms): 269 to 694 s each on 16 vCPUs (Intel Xeon).", "r²SCAN single point in our DFT code (240 atoms): 607 s on 16 vCPUs (Intel Xeon).", "r²SCAN single point in our DFT code, 2 runs (244 to 245 atoms): 155 to 220 s each on 16 vCPUs (Intel Xeon)."]}